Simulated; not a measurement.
{"formula": "Sn3SeS3", "space_group": "P2_1/m", "property": "Seebeck coefficient against doping and temperature", "of": {"carriers": "holes"}, "method": {"name": "Boltzmann equation at a constant relaxation time, on r²SCAN's bands with spin–orbit coupling and without rVV10", "program": "The DFT code and BoltzTraP2 26.3.1", "known_error": "In our tests on six undoped semimetals at 300 K, it had the wrong sign in four, and missed the measured coefficients by 9 to 177 μV/K. In later tests with the DFT code on ScAs and WSi₂, whose bands overlap by over 1 eV, it had the right signs, and missed their small coefficients by up to 7 μV/K. In our tests on 18 doped crystals with gaps under 1 eV in r²SCAN, it missed 76 measured coefficients by 24 μV/K in the median, and nine in ten by under 100. Our checks add no k-points between the lines that a note describes, so a value can occasionally be off by several times what they show, above all where many bands cross near an edge, as in a supercell."}, "notes": ["Each mass is that of one parabolic band with as many holes and the same conductivity or Seebeck coefficient. Those are of the holes alone, and count the undoped crystal's own among them.", "While one sign of carrier conducts, the coefficient depends on how the relaxation time changes with energy, and not on its length. The second set of values has scattering in proportion to the density of states, which in doped crystals missed measurements by more, nearly always falling short, and sometimes had the wrong sign. Among undoped semimetals it had the measured sign in CoSi, NbP, NbAs, TaAs and ScAs, but on r²SCAN's bands not in Fe₂VAl.", "Doping only moves the Fermi level in the static crystal's bands, which is crude at 10²¹ per cm³. Phonon drag and polarons are left out, and whether the crystal can be so doped or so heated isn't calculated."], "caution": "Some of these results are doubtful; see the notes after them.", "values": {"net_doping_per_cm3": [1e+18, 1e+19, 1e+20, 1e+21], "seebeck_coefficient_microvolt_per_K": {"300 K": [43, 78, 56, 14], "600 K": [11, 27, 81, 23], "900 K": [-10, -3, 51, 39]}, "seebeck_coefficient_with_scattering_by_density_of_states_microvolt_per_K": {"300 K": [6, 24, 33, -6], "600 K": [47, 49, 47, -26], "900 K": [50, 50, 44, -31]}, "seebeck_coefficient_by_axis_microvolt_per_K": {"best conducting": {"300 K": [82, 100, 46, 26], "600 K": [95, 97, 74, 40], "900 K": [74, 75, 71, 58]}, "second": {"300 K": [22, 77, 78, -40], "600 K": [-8, 15, 112, -41], "900 K": [-3, 7, 83, -22]}, "third": {"300 K": [-177, -162, 10, 32], "600 K": [-290, -292, -210, 65], "900 K": [-292, -295, -302, 92]}}, "conductivity_over_relaxation_time_1e18_per_ohm_m_s": {"300 K": [1.8, 2.1, 7.1, 26], "600 K": [4.2, 4.3, 7.0, 24], "900 K": [7.2, 7.2, 8.3, 22]}, "conductivity_over_relaxation_time_by_axis_1e18_per_ohm_m_s": {"best conducting": {"300 K": [3.6, 4.3, 14, 61], "600 K": [6.6, 7.0, 13, 55], "900 K": [9.5, 9.7, 12, 49]}, "second": {"300 K": [1.5, 1.7, 7.1, 14], "600 K": [4.4, 4.5, 7.8, 15], "900 K": [9.1, 9.1, 11, 16]}, "third": {"300 K": [0.5, 0.38, 0.28, 1.6], "600 K": [1.6, 1.4, 0.53, 1.5], "900 K": [3.1, 2.9, 1.7, 1.4]}}, "undoped_seebeck_coefficient_microvolt_per_K": {"300 K": 38, "600 K": 9, "900 K": -11}, "undoped_seebeck_coefficient_with_scattering_by_density_of_states_microvolt_per_K": {"300 K": 5, "600 K": 46, "900 K": 50}, "undoped_seebeck_coefficient_by_axis_microvolt_per_K": {"best conducting": {"300 K": 80, "600 K": 94, "900 K": 74}, "second": {"300 K": 15, "600 K": -10, "900 K": -4}, "third": {"300 K": -178, "600 K": -289, "900 K": -292}}, "undoped_conductivity_over_relaxation_time_1e18_per_ohm_m_s": {"300 K": 1.8, "600 K": 4.2, "900 K": 7.2}, "undoped_conductivity_over_relaxation_time_by_axis_1e18_per_ohm_m_s": {"best conducting": {"300 K": 3.5, "600 K": 6.5, "900 K": 9.4}, "second": {"300 K": 1.5, "600 K": 4.4, "900 K": 9.1}, "third": {"300 K": 0.52, "600 K": 1.6, "900 K": 3.1}}, "undoped_carriers_of_each_sign_per_cm3": {"300 K": 1e+19, "600 K": 3.6e+19, "900 K": 8e+19}, "fermi_level_below_the_valence_band_top_eV": {"300 K": [0.0, 0.01, 0.12, 0.45], "600 K": [0.01, 0.02, 0.1, 0.44], "900 K": [0.04, 0.05, 0.1, 0.43]}, "conductivity_mass_in_electron_masses": {"300 K": [0.3, 0.3, 0.4, 1.1], "600 K": [0.39, 0.39, 0.45, 1.2], "900 K": [0.51, 0.51, 0.56, 1.3]}, "seebeck_mass_in_electron_masses": {"300 K": [0.55, 0.54, 0.42, 0.46], "600 K": [0.46, 0.46, 0.43, 0.38], "900 K": [0.45, 0.45, 0.45, 0.44]}, "highest_power_factor_over_relaxation_time_1e10_W_per_m_K2_s": {"300 K": 3.2, "600 K": 4.9, "900 K": 6.1}, "doping_at_that_power_factor_per_cm3": {"300 K": 4e+19, "600 K": 1e+20, "900 K": 3e+20}, "seebeck_coefficient_at_that_power_factor_microvolt_per_K": {"300 K": 90, "600 K": 76, "900 K": 67}, "overlap_of_these_bands_eV": 0.02}, "structure": {"cell": {"a": 9.142, "b": 3.786, "c": 10.773, "beta": 101.72}, "sites": [["Sn", "2e", 0.0626, 0.25, 0.139], ["Sn", "2e", 0.6537, 0.25, 0.6153], ["Sn", "2e", 0.6344, 0.25, 0.1332], ["Se", "2e", 0.7164, 0.25, 0.8657], ["S", "2e", 0.1806, 0.25, 0.7977], ["S", "2e", 0.1585, 0.25, 0.3907], ["S", "2e", 0.5499, 0.25, 0.3775]], "relaxed_in": "r²SCAN+rVV10", "starting_structure": "a calculated one from the Alexandria database"}, "ground_state": {"method": "r²SCAN+rVV10", "program": "dft", "energy_above_hull_meV_per_atom": 84, "magnetic_order": "none"}, "notes_on_the_results": {"notes": ["The undoped crystal's own electrons and holes change the coefficient by 10 μV/K or more up to 10¹⁹ per cm³ at 300 K, up to 10²⁰ at 600 K and up to 10²⁰ at 900 K, and the second set's often at heavier doping and lower temperature too. Those values, of which some even have their sign reversed, hang on the overlap, and on giving electrons and holes the same relaxation time. r²SCAN can close a real gap. HSE06 gives these bands a gap of 0.20 eV.", "The bands have an overlap of 0.02 eV, against a gap or overlap of under 0.05 eV without spin–orbit coupling. A narrow gap or an overlap can change much with the method, and these results with it.", "Within 0.3 eV of their top, the valence bands have maxima at Γ (one valley).", "The sums count the calculated bands' states within 1.2 eV of the band edges, with BoltzTraP2's limit on the Fermi function's argument (fd._FD_XMAX) set to 60. For the second set, our script finds the mean squared velocity at each energy in bins of 0.005 meV, on up to eight randomly shifted k-meshes.", "BoltzTraP2 interpolated the bands from 1,211 k-points that symmetry leaves distinct, and misses further points near the edges by about 1 meV. The crystal's lattice planes lie up to 10.5 Å apart, so each k-point near a band edge was put on a line of 16 across the zone, at right angles to those planes. As a check, the sums were repeated with lines of half as many, and with a Fourier series that is smoother from one line to the next, and on a coarser mesh of the interpolated bands, each time with other random shifts. That changes the given tables of Seebeck coefficients and conductivities by 1% or less, with a coefficient's size taken as at least 86 μV/K and at most 500.", "If the real crystal has a gap, even HSE06 may leave it too narrow or closed, since the structure was relaxed without one, which can move the bonds that set it.", "The undoped values hang on the overlap, and the coefficient above all on the assumption that electrons and holes have the same relaxation time. At 900 K the two sets disagree even in its sign, so the bands alone don't settle it.", "The values without an axis are for grains of all orientations side by side. In so low a symmetry the axes are the conductivity's principal ones, which are found anew at each doping and temperature. It can conduct under 5% as well along the third as it does at best, so the coefficient there is of little use, and a few carriers of the other sign can set it.", "The highest power factor is sought among the dopings of 10¹⁷ to 10²¹ per cm³ that give the coefficient the carriers' own sign, and leave the Fermi level within 0.5 eV of the overlap. At 300, 600 and 900 K its coefficient is under 100 μV/K in size, so the carriers' own conduction of heat would leave a poor thermoelectric.", "The remaining notes are on the crystal's structure and ground state.", "The crystal's relaxation moved far from the starting structure.", "The ground state's bands, in r²SCAN+rVV10, touch or overlap only slightly, and that functional can close a real gap."]}, "run_times": {"this_property": ["r²SCAN single point, 2 runs (14 atoms): 12 s (30 k-points) and 29 s (100 k-points) on 4 vCPUs (Intel Xeon).", "r²SCAN single point (14 atoms, 240 k-points): 17 s on 16 vCPUs (Intel Xeon).", "r²SCAN single point with band energies, 3 runs (14 atoms, 120 k-points): from 12 s (bands at 21 k-points) to 24 s (bands at 196 k-points) on 16 vCPUs (Intel Xeon), summing to 51 s.", "r²SCAN+SOC single point with band energies, 4 runs (14 atoms, 140 k-points): from 55 s (bands at 33 k-points) to 2.1 min (bands at 138 k-points) on 16 vCPUs (Intel Xeon), summing to 5.4 min.", "r²SCAN+SOC single point with band energies, 4 runs (14 atoms, 140 k-points): from 89 s to 4.2 min (both of those: bands at 210 k-points) on 16 vCPUs (Intel Xeon), summing to 9.3 min.", "BoltzTraP2, band interpolation and Boltzmann transport, 4 runs (14 atoms, 5 bands): from 24 s (733 irreducible k-points) to 40 s (1,211 irreducible k-points) on 4 vCPUs (AMD EPYC), summing to 2.1 min.", "BoltzTraP2, band interpolation and search for valleys (14 atoms, 5 bands, 379 irreducible k-points): 7 s on 4 vCPUs (AMD EPYC).", "Together these used 4.4 vCPU-hours."]}}